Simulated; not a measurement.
{"formula": "NH4FeBr3", "space_group": "P1", "property": "infrared spectrum", "method": {"name": "r²SCAN+U+rVV10 (U = 2.5 eV on Fe), from the harmonic vibrations at Γ and the Born charges, with those charges from Berry phases, and with the electronic permittivity in HSE06", "program": "dft", "known_error": "In our tests of r²SCAN on 200 measured infrared and Raman lines of 41 crystals, half of the frequencies were within 1.6% and nine in ten within 7%, soft ones worst, but no intensity was compared with a measurement; none of those tests was on a magnet."}, "notes": ["By symmetry, the optical modes are 51A, seen in both Raman and infrared spectra.", "Only a few kinds of bond are examined in naming a mode's motion, so it may also stretch others.", "The lines are at their harmonic, transverse frequencies. Stability away from Γ wasn't calculated. Intensities are areas, averaged over directions and for a mole of the formula as it's written. A relative one has the largest as 100. Only the main shares of the kinetic energy are given.", "Harmonic stretches of bonds to H lie several per cent above the real ones.", "The remaining notes are on the crystal's structure and ground state.", "In our tests on five chlorides and bromides, the gap in r²SCAN with a U was up to 1.5 eV too narrow.", "r²SCAN+U+rVV10 can choose the wrong magnetic order, or give one to a crystal that really has none.", "With a U, an order of the d orbitals can distort a crystal far more than it really does."], "caution": "Some of these results are doubtful; see the notes after them.", "structure": {"cell": {"a": 6.373, "b": 7.269, "c": 7.359, "alpha": 60.9, "beta": 85.46, "gamma": 83.7}, "sites": [["N", "1a", 0, 0, 0], ["N", "1a", 0.4675, 0.6527, 0.7014], ["H", "1a", 0.0056, 0.1304, 0.8542], ["H", "1a", 0.1313, 0.9839, 0.0795], ["H", "1a", 0.3206, 0.6157, 0.7711], ["H", "1a", 0.4704, 0.6623, 0.5568], ["H", "1a", 0.4975, 0.796, 0.6871], ["H", "1a", 0.5767, 0.5361, 0.7935], ["H", "1a", 0.868, 0.0213, 0.0796], ["H", "1a", 0.9936, 0.8648, 0.9881], ["Fe", "1a", 0.2465, 0.326, 0.3556], ["Fe", "1a", 0.7477, 0.3227, 0.3572], ["Br", "1a", 0.0045, 0.5195, 0.0212], ["Br", "1a", 0.0393, 0.0006, 0.4798], ["Br", "1a", 0.4572, 0.6535, 0.226], ["Br", "1a", 0.4917, 0.1315, 0.684], ["Br", "1a", 0.5459, 0.185, 0.1629], ["Br", "1a", 0.9493, 0.4705, 0.5417]], "relaxed_in": "r²SCAN+U+rVV10 (U = 2.5 eV on Fe)", "starting_structure": "a calculated one from the Materials Project"}, "values": {"infrared_active_lines": 51, "strongest_line_cm-1": 3268, "its_intensity_km_per_mol": 687, "total_intensity_km_per_mol": 5106, "highest_polar_longitudinal_frequency_cm-1": 3447, "lines": [{"frequency_cm-1": 40, "symmetry": "A", "relative_intensity": 0, "raman_active": true, "kinetic_energy": "Br 95%"}, {"frequency_cm-1": 56, "symmetry": "A", "relative_intensity": 2, "raman_active": true, "kinetic_energy": "Br 39%, N 30%, H 30%"}, {"frequency_cm-1": 67, "symmetry": "A", "relative_intensity": 0, "raman_active": true, "kinetic_energy": "Br 78%"}, {"frequency_cm-1": 70, "symmetry": "A", "relative_intensity": 1, "raman_active": true, "kinetic_energy": "Br 82%"}, {"frequency_cm-1": 71, "symmetry": "A", "relative_intensity": 0, "raman_active": true, "kinetic_energy": "Br 95%"}, {"frequency_cm-1": 78, "symmetry": "A", "relative_intensity": 2, "raman_active": true, "kinetic_energy": "Br 77%"}, {"frequency_cm-1": 82, "symmetry": "A", "relative_intensity": 0, "raman_active": true, "kinetic_energy": "Br 83%"}, {"frequency_cm-1": 85, "symmetry": "A", "relative_intensity": 1, "raman_active": true, "kinetic_energy": "Br 59%, Fe 21%"}, {"frequency_cm-1": 89, "symmetry": "A", "relative_intensity": 0, "raman_active": true, "kinetic_energy": "Br 61%, Fe 34%"}, {"frequency_cm-1": 94, "symmetry": "A", "relative_intensity": 1, "raman_active": true, "kinetic_energy": "Br 54%, Fe 20%, H 18%"}, {"frequency_cm-1": 102, "symmetry": "A", "relative_intensity": 0, "raman_active": true, "kinetic_energy": "Br 85%"}, {"frequency_cm-1": 109, "symmetry": "A", "relative_intensity": 5, "raman_active": true, "kinetic_energy": "Br 62%, H 23%"}, {"frequency_cm-1": 116, "symmetry": "A", "relative_intensity": 2, "raman_active": true, "kinetic_energy": "Br 86%"}, {"frequency_cm-1": 117, "symmetry": "A", "relative_intensity": 2, "raman_active": true, "kinetic_energy": "Br 70%, N 19%"}, {"frequency_cm-1": 121, "symmetry": "A", "relative_intensity": 4, "raman_active": true, "kinetic_energy": "Br 40%, N 38%"}, {"frequency_cm-1": 123, "symmetry": "A", "relative_intensity": 1, "raman_active": true, "kinetic_energy": "Br 67%, Fe 20%"}, {"frequency_cm-1": 130, "symmetry": "A", "relative_intensity": 6, "raman_active": true, "kinetic_energy": "Br 42%, Fe 41%", "motion": "stretches Fe–Br"}, {"frequency_cm-1": 133, "symmetry": "A", "relative_intensity": 8, "raman_active": true, "kinetic_energy": "Br 31%, Fe 24%, N 23%", "motion": "stretches Fe–Br"}, {"frequency_cm-1": 140, "symmetry": "A", "relative_intensity": 8, "raman_active": true, "kinetic_energy": "Fe 58%, Br 23%", "motion": "stretches Fe–Br"}, {"frequency_cm-1": 142, "symmetry": "A", "relative_intensity": 1, "raman_active": true, "kinetic_energy": "Br 77%"}, {"frequency_cm-1": 147, "symmetry": "A", "relative_intensity": 12, "raman_active": true, "kinetic_energy": "N 32%, Br 28%, Fe 25%", "motion": "stretches Fe–Br"}, {"frequency_cm-1": 148, "symmetry": "A", "relative_intensity": 6, "raman_active": true, "kinetic_energy": "Fe 34%, N 29%, Br 24%", "motion": "stretches Fe–Br"}, {"frequency_cm-1": 153, "symmetry": "A", "relative_intensity": 13, "raman_active": true, "kinetic_energy": "N 42%, H 28%, Br 21%"}, {"frequency_cm-1": 164, "symmetry": "A", "relative_intensity": 5, "raman_active": true, "kinetic_energy": "H 38%, Br 32%, N 23%"}, {"frequency_cm-1": 169, "symmetry": "A", "relative_intensity": 2, "raman_active": true, "kinetic_energy": "Br 73%"}, {"frequency_cm-1": 174, "symmetry": "A", "relative_intensity": 4, "raman_active": true, "kinetic_energy": "N 60%, H 28%", "motion": "shifts NH₄ groups"}, {"frequency_cm-1": 189, "symmetry": "A", "relative_intensity": 5, "raman_active": true, "kinetic_energy": "Fe 66%, Br 23%", "motion": "stretches Fe–Br"}, {"frequency_cm-1": 207, "symmetry": "A", "relative_intensity": 8, "raman_active": true, "kinetic_energy": "Fe 57%, Br 21%, H 20%", "motion": "stretches Fe–Br"}, {"frequency_cm-1": 220, "symmetry": "A", "relative_intensity": 1, "raman_active": true, "kinetic_energy": "H 69%, Fe 19%", "motion": "turns NH₄ groups"}, {"frequency_cm-1": 230, "symmetry": "A", "relative_intensity": 1, "raman_active": true, "kinetic_energy": "Fe 60%, H 20%, Br 20%", "motion": "stretches Fe–Br"}, {"frequency_cm-1": 251, "symmetry": "A", "relative_intensity": 0, "raman_active": true, "kinetic_energy": "H 94%", "motion": "turns NH₄ groups"}, {"frequency_cm-1": 253, "symmetry": "A", "relative_intensity": 0, "raman_active": true, "kinetic_energy": "H 97%", "motion": "turns NH₄ groups"}, {"frequency_cm-1": 272, "symmetry": "A", "relative_intensity": 0, "raman_active": true, "kinetic_energy": "H 99%", "motion": "turns NH₄ groups"}, {"frequency_cm-1": 1418, "symmetry": "A", "relative_intensity": 27, "raman_active": true, "kinetic_energy": "H 86%", "motion": "bends NH₄ groups"}, {"frequency_cm-1": 1425, "symmetry": "A", "relative_intensity": 5, "raman_active": true, "kinetic_energy": "H 86%", "motion": "bends NH₄ groups"}, {"frequency_cm-1": 1440, "symmetry": "A", "relative_intensity": 20, "raman_active": true, "kinetic_energy": "H 86%", "motion": "bends NH₄ groups"}, {"frequency_cm-1": 1447, "symmetry": "A", "relative_intensity": 24, "raman_active": true, "kinetic_energy": "H 86%", "motion": "bends NH₄ groups"}, {"frequency_cm-1": 1449, "symmetry": "A", "relative_intensity": 11, "raman_active": true, "kinetic_energy": "H 86%", "motion": "bends NH₄ groups"}, {"frequency_cm-1": 1451, "symmetry": "A", "relative_intensity": 24, "raman_active": true, "kinetic_energy": "H 86%", "motion": "bends NH₄ groups"}, {"frequency_cm-1": 1684, "symmetry": "A", "relative_intensity": 3, "raman_active": true, "kinetic_energy": "H 100%", "motion": "bends NH₄ groups"}, {"frequency_cm-1": 1687, "symmetry": "A", "relative_intensity": 5, "raman_active": true, "kinetic_energy": "H 100%", "motion": "bends NH₄ groups"}, {"frequency_cm-1": 1694, "symmetry": "A", "relative_intensity": 0, "raman_active": true, "kinetic_energy": "H 100%", "motion": "bends NH₄ groups"}, {"frequency_cm-1": 1698, "symmetry": "A", "relative_intensity": 0, "raman_active": true, "kinetic_energy": "H 100%", "motion": "bends NH₄ groups"}, {"frequency_cm-1": 3202, "symmetry": "A", "relative_intensity": 28, "raman_active": true, "kinetic_energy": "H 97%", "motion": "stretches N–H"}, {"frequency_cm-1": 3210, "symmetry": "A", "relative_intensity": 57, "raman_active": true, "kinetic_energy": "H 97%", "motion": "stretches N–H"}, {"frequency_cm-1": 3258, "symmetry": "A", "relative_intensity": 97, "raman_active": true, "kinetic_energy": "H 93%", "motion": "stretches N–H antisymmetrically"}, {"frequency_cm-1": 3268, "symmetry": "A", "relative_intensity": 100, "raman_active": true, "kinetic_energy": "H 93%", "motion": "stretches N–H antisymmetrically"}, {"frequency_cm-1": 3318, "symmetry": "A", "relative_intensity": 99, "raman_active": true, "kinetic_energy": "H 93%", "motion": "stretches N–H antisymmetrically"}, {"frequency_cm-1": 3332, "symmetry": "A", "relative_intensity": 73, "raman_active": true, "kinetic_energy": "H 92%", "motion": "stretches N–H antisymmetrically"}, {"frequency_cm-1": 3412, "symmetry": "A", "relative_intensity": 32, "raman_active": true, "kinetic_energy": "H 92%", "motion": "stretches N–H antisymmetrically"}, {"frequency_cm-1": 3443, "symmetry": "A", "relative_intensity": 30, "raman_active": true, "kinetic_energy": "H 93%", "motion": "stretches N–H antisymmetrically"}]}, "ground_state": {"method": "r²SCAN+U+rVV10", "program": "dft", "energy_above_hull_meV_per_atom": 5, "magnetic_order": "antiferromagnetic"}, "notes_on_the_results": {"notes": ["The field's k-mesh was a little too coarse. So HSE06's response is corrected by half of the change that PBEsol+U shows from that mesh to a converged one, since HSE06's electronic permittivity changed by about that share in our tests. Uncorrected, the mean electronic permittivity is 3.26. In our tests HSE06's electronic permittivity was 5% below the measured one in MnO, and 7 to 25% below PBEsol+U's in four oxides.", "The second strongest line, at 3318 cm⁻¹, is 99% as strong as the strongest, so a small error could make them change places.", "The Born charges, as means over directions and each element's atoms, are −0.78 for N, 0.53 for H, 2.09 for Fe and −1.15 for Br. A line's dipole needn't follow from the mean Born charges, since their principal values run from −1.10 to −0.49 for N, from 0.23 to 1.16 for H, from 1.64 to 2.77 for Fe and from −1.53 to −0.66 for Br.", "The remaining notes are on the crystal's structure and ground state.", "The crystal's relaxation began in space group P6_3 with 18 atoms in the primitive cell, and didn't keep that symmetry."]}, "run_times": {"this_property": ["r²SCAN+U+rVV10 finite-difference Γ-point phonons with their ground state (36 atoms, 16 k-points, spin-polarised): 56 min on 16 vCPUs (AMD EPYC).", "r²SCAN+U+rVV10 single point with Berry-phase polarisation, 109 runs (36 atoms, 32 k-points, spin-polarised): 31 to 92 s each on 16 vCPUs (AMD EPYC), summing to 1.9 h.", "HSE06 single point (36 atoms, 6 k-points, spin-polarised): 23 min on 16 vCPUs (AMD EPYC).", "HSE06 DFPT permittivity and Born charges with their ground state, with its SCF unconverged (36 atoms, 6 k-points, spin-polarised): 66 s on 32 vCPUs (AMD EPYC).", "HSE06 DFPT permittivity and Born charges with their ground state (36 atoms, 6 k-points, spin-polarised): 84 min on 32 vCPUs (AMD EPYC).", "PBEsol+U single point, 3 runs (36 atoms, spin-polarised): from 22 s (16 k-points) to 44 s (72 k-points) on 16 vCPUs (AMD EPYC), summing to 95 s.", "PBEsol+U search for the lowest filling of the orbitals (36 atoms, 6 k-points, spin-polarised, light settings): 5.2 min on 4 vCPUs (AMD EPYC).", "PBEsol+U single point with band energies, 2 runs (36 atoms, 72 k-points, spin-polarised): 62 s (bands at 44 k-points) and 82 s (bands at 70 k-points) on 16 vCPUs (AMD EPYC).", "PBEsol+U DFPT permittivity and Born charges with their ground state (36 atoms, 6 k-points, spin-polarised): 4.6 min on 16 vCPUs (AMD EPYC).", "PBEsol+U DFPT permittivity and Born charges with their ground state (36 atoms, 32 k-points, 120-point k-mesh for the field's response in a reduced basis, spin-polarised): 6.2 min on 32 vCPUs (AMD EPYC).", "Together these used 102 vCPU-hours."]}}